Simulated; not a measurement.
{"formula": "CdGa4Sb4Se", "space_group": "R3m", "property": "point defect", "of": {"defect": "Li on Cd's site"}, "method": {"name": "DD-RSH-CAM supercell at one k-point, with the atoms held where r²SCAN+rVV10 left them after a search in PBEsol, and corrected for its size", "program": "VASP 6.6.1, with our DFT code for the band gap and the permittivities, and pydefect 0.10.1 for the correction", "known_error": "Four deep acceptors' levels were 0.4 to 1.2 eV deeper than measured."}, "notes": ["Those differ slightly, which adds to the error of any difference between the runs, and can by itself fail a check.", "Only the nearest neighbours are listed, so longer bonds may be left out.", "A shallow level's depth isn't the hybrid's own, since the model takes its mass and permittivity from the study in r²SCAN.", "The remaining notes are on the crystal's structure and ground state.", "The ground state's two gaps alone don't show whether spin–orbit coupling has inverted the bands.", "With spin–orbit coupling a gap in r²SCAN+rVV10 is usually too narrow, unless the bands are inverted, so it needn't be nearer the real one than the gap without."], "caution": "Some of these results are doubtful; see the notes after them.", "structure": {"cell": {"a": 4.312, "c": 53.007}, "sites": [["Cd", "3a", 0, 0, 0], ["Ga", "3a", 0, 0, 0.1981], ["Ga", "3a", 0, 0, 0.3986], ["Ga", "3a", 0, 0, 0.5979], ["Ga", "3a", 0, 0, 0.7982], ["Sb", "3a", 0, 0, 0.1481], ["Sb", "3a", 0, 0, 0.5479], ["Sb", "3a", 0, 0, 0.7481], ["Sb", "3a", 0, 0, 0.9478], ["Se", "3a", 0, 0, 0.3526]], "relaxed_in": "r²SCAN+rVV10", "starting_structure": "a calculated one, made by putting other elements into a structure from the Materials Project or the Crystallography Open Database and relaxing it with the learned potential PET-OMat"}, "values": {"host_band_gap_eV": 0.91, "stable_charges": [0, -1], "transition_levels": [{"charges": "0/-1", "above_valence_band_eV": 0.03, "below_conduction_band_eV": 0.88, "kind": "shallow acceptor"}]}, "ground_state": {"method": "r²SCAN+rVV10", "program": "our DFT code", "energy_above_hull_meV_per_atom": 7, "magnetic_order": "none"}, "notes_on_the_results": {"notes": ["Charges from +1 to −1 were calculated, in a supercell of 70 atoms whose images lie 11.4 Å apart. There, at one mean-value k-point, away from Γ, VASP relaxed eight defect structures with PBEsol, and then, with r²SCAN+rVV10, the best at each charge that the defect held. A relaxation stops, often at its first step in the second functional, once it is predicted to gain under 4 meV more in the first or 8 meV in the second, and that gain is counted. One that runs out of steps may have up to 50 meV left. The size correction (after Kumagai and Oba) uses a static permittivity of 13.3, from our DFT code's perturbation theory with r²SCAN. That functional gives this crystal a direct gap of only 0.47 eV, so the permittivity is a rough one, from a coarse k-mesh that avoids the points of high symmetry.", "VASP then ran DD-RSH-CAM on two of the defect's structures and on the perfect cell, with the atoms held. Those are the states that were stable in r²SCAN or might become so, and the hybrid hasn't tested any other charge. The valence-band top is the perfect cell's highest level, moved by r²SCAN's step from its k-point to the true top, and the gap of 0.9 eV is DD-RSH-CAM's by our DFT code. These values leave out spin–orbit coupling, which narrows the ground state's gap by 0.21 eV. DD-RSH-CAM's share of exact exchange falls from 100% at short range to 8% at long range, which is the inverse of the crystal's electronic permittivity, and is half way between at 0.4 Å.", "As the Fermi level rises through the gap, the defect's charge goes from 0 to −1. (0/−1) is shallow: no deeper state of its hole was found, and a hydrogen-like model with a calculated band mass of 0.35 free-electron masses binds it by roughly 0.026 eV. No positive state was found to be stable in the gap.", "Counting from the valence-band top, the study from r²SCAN+rVV10's energies, in HSE06's gap of 0.8 eV, has (0/−1) shallow, about 0.026 eV from the valence-band top by a hydrogen-like model.", "At a charge of −1, it has 3 Se at 2.54 Å and 1 Sb at 2.78 Å, where Cd had 3 Se at 2.69 Å and 1 Sb at 2.77 Å.", "In DD-RSH-CAM some of the charge is in a band at a charge of 0, so that state is left out.", "These further numbers aren't settled. A state at a charge of 0 isn't counted, since some of the charge is in a band. If it is counted, then by DD-RSH-CAM's own states, at 0 and −1, (0/−1) lies 0.01 eV inside the valence band. The energy of so spread a hole depends on the cell. At its one k-point, the perfect crystal's highest filled level lies 0.28 eV below the valence-band top, and the hole gains up to 0.11 eV by exchange with itself.", "The remaining notes are on the crystal's structure and ground state.", "In r²SCAN+rVV10, a gap as narrow as this crystal's is often half the real one, or less."]}, "run_times": {"this_property": ["Our DFT code, r²SCAN DFPT permittivity and Born charges with their ground state (10 atoms, 169 k-points, 1,352-point k-mesh for the density and further k-points of its own for the field's response): 5.6 min on 16 vCPUs (AMD EPYC).", "Our DFT code, RPA@r²SCAN dielectric matrix at one q-point with its ground state (10 atoms, 4 k-points, 1,187 empty bands, 150 eV screening cutoff): 27 s on 16 vCPUs (AMD EPYC).", "Our DFT code, DD-RSH-CAM single point (10 atoms, 64 k-points): 94 s on 16 vCPUs (AMD EPYC).", "Our DFT code, DD-RSH-CAM's screened stand-in single point with band energies (10 atoms, 64 k-points, bands at 3 k-points): 2.6 min on 16 vCPUs (AMD EPYC).", "Our DFT code, r²SCAN single point, 2 runs (10 atoms): 5 s (49 k-points) and 10 s (169 k-points) on 4 vCPUs (AMD EPYC 9R45).", "Our DFT code, r²SCAN single point with band energies, 2 runs (10 atoms, 100 k-points): 11 s (bands at 20 k-points) and 19 s (bands at 55 k-points) on 4 vCPUs.", "Our DFT code, HSE06 single point with band energies (10 atoms, 64 k-points, bands at 3 k-points): 2.7 min on 16 vCPUs (AMD EPYC).", "Our DFT code, r²SCAN single point with band energies (10 atoms, 100 k-points, bands at 4 k-points): 11 s on 4 vCPUs (AMD EPYC).", "Our DFT code, r²SCAN DFPT permittivity and Born charges with their ground state (10 atoms, 25 k-points): 5.5 min on 4 vCPUs (AMD EPYC).", "Our DFT code, r²SCAN DFPT Γ-point phonons with their ground state (10 atoms, 25 k-points): 6.0 min on 16 vCPUs (AMD EPYC).", "pydefect, finite-size charge corrections, 8 runs: 2 to 4 s each on 4 vCPUs (AMD EPYC), summing to 24 s.", "Its runs, timed or not, include those on the perfect crystal, and the semilocal search for the defect's structures."]}}